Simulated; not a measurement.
{"formula": "Fe2N", "space_group": "P-31m", "property": "surface energy and work function", "of": {"face": "(0 0 0 1)", "termination": "half a plane of N, with 3 Fe at 1.14 Å beneath it as cut"}, "method": {"name": "r²SCAN on a slab", "program": "dft", "known_error": "In our r²SCAN tests on four faces of Fe and Ni, work functions were 0.25 to 1.0 eV too low, and Fe's mean surface energy matched measurement; other magnets' are untested."}, "notes": ["The slab was started in the crystal's magnetic order, and no other was tried at the face.", "The surface stress is rough: in our test on one face of a metal, it went from 0.8 to 1.9 N/m with the mesh and the thickness.", "The moments are sizes, for each element's outermost atoms, however deep those lie. Each is within a sphere whose radius is about 0.4 of its atom's shortest bond, so a change in that bond at the face changes the value by that alone.", "The cut leaves half of one plane on each side, and a face that ends in a whole plane can have very different values.", "The cut breaks 43.3 Fe–Fe (2.71 to 2.88 Å) and 28.9 Fe–N (1.94 to 1.99 Å) bonds per nm², for the two new faces together.", "The slab is bare and stoichiometric. A learned potential (PET-OMat) chose its cut and starting positions, from which r²SCAN relaxed it. A reconstruction may have been missed, and no other thickness was tried.", "The remaining notes are on the crystal's structure and ground state.", "r²SCAN can give a metal moments that are too large, or that the real one lacks, and can choose the wrong order."], "caution": "The crystal's structure or ground state is in some doubt; see the notes after the results.", "structure": {"cell": {"a": 4.902, "c": 4.362}, "sites": [["Fe", "6k", 0.3426, 0, 0.2384], ["N", "1a", 0, 0, 0], ["N", "2d", "1/3", "2/3", 0.5]], "relaxed_in": "r²SCAN", "starting_structure": "a calculated one from the Materials Project", "slab": {"atoms": 54, "thickness_A": 13.1, "surface_cell": {"a": 4.97, "b": 8.37, "gamma": 92.8}}}, "values": {"surface_energy_J_per_m2": 1.55, "work_function_eV": 5.2, "tensile_surface_stress_averaged_over_directions_N_per_m": 2.0, "outer_atoms_move_out_from_slab_middle_A": {"N": -0.27}, "moment_within_spheres_of_topmost_atoms_μB": {"Fe": {"least": 2.33, "greatest": 2.8}}, "their_moment_within_spheres_in_the_crystal_μB": {"Fe": 2.63}}, "ground_state": {"method": "r²SCAN", "program": "dft", "energy_above_hull_meV_per_atom": 108, "magnetic_order": "ferrimagnetic", "kind_of_order_is_decided_in_this_method": false}, "notes_on_the_results": {"notes": ["The remaining notes are on the crystal's structure and ground state.", "The magnetic order is undecided, since the lowest states are too close to rank with confidence.", "In its magnetic order, a distortion strains the crystal by up to 2.9% and shifts atoms by up to 0.07 Å, which is averaged out in the structure that is given."]}, "run_times": {"this_property": ["The learned potential PET-OMat, first guess at the structure, which DFT may not use (9 atoms): 9 s on 4 vCPUs (AMD EPYC).", "The learned potential PET-OMat, screening and relaxations of candidate slabs, 3 runs (at most 96 atoms): from 67 s (1 face) to 4.6 min (12 faces) on 16 vCPUs (AMD EPYC), summing to 6.9 min.", "r²SCAN relaxation in a fixed cell, 5 runs (spin-polarised, cell with vacuum): from 3.0 min (27 atoms, 72 k-points, 7 steps) to 6.0 min (90 atoms, 20 k-points, 7 steps) on 16 vCPUs (AMD EPYC), summing to 23 min.", "r²SCAN single point, 10 runs (spin-polarised): from 40 s (9 atoms, 2,511 k-points) to 5.5 min (90 atoms, 42 k-points, cell with vacuum) on 16 vCPUs (AMD EPYC), summing to 24 min.", "Together these used 14 vCPU-hours.", "These runs were for 5 cuts of its faces together."]}}